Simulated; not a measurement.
{"formula": "Cs2CeHo2Se6", "space_group": "C2/m", "property": "refractive index and optical absorption", "method": {"name": "r²SCAN+rVV10 by independent particles, moved to HSE06's gap, without excitons, local fields, phonons or spin–orbit coupling", "program": "our DFT code", "known_error": "We have no test with 4f electrons held in the core, and in our tests on 54 other crystals with direct gaps over 1.2 eV, it missed the refractive index measured below the gap by 3% on average."}, "notes": ["The 4f electrons of Ho are held in the core, so every transition from or to them is missing, and the real crystal can absorb light below these onsets. r²SCAN+rVV10 misplaces the f levels of Ce, so the transitions from or to them are unreliable.", "The onsets share the error of HSE06's gap. In our three tests on gaps that end in an empty f level, HSE06 without spin–orbit coupling lay 0 to 1.1 eV above the measured optical gap.", "The remaining notes are on the crystal's structure and ground state.", "Ho is calculated as trivalent, with its 4f electrons held in the core, so their moment and levels are left out. Its PAW file is pslibrary's, regenerated with an added f projector that was set by agreement with VASP.", "r²SCAN leaves the 4f electron of trivalent Ce at the Fermi level, which can make an insulator a metal. A partly filled 4f shell has several states in r²SCAN, and a calculation can end in one that is up to 0.1 eV per atom above the lowest.", "The gap in r²SCAN+rVV10 is typically 20 to 30% too narrow, by our tests."], "caution": "Some of these results are doubtful; see the notes after them.", "values": {"refractive_index_at_long_wavelengths": 2.29, "electronic_permittivity": 5.24, "refractive_index_at_589_nm": 2.57, "refractive_index_at_589_nm_by_polarisation": {"perpendicular to the ab plane": 2.28, "along a": 2.7, "along b": 2.71}, "birefringence_at_long_wavelengths": 0.209, "birefringence_at_589_nm": 0.423, "abbe_number": null, "onset_of_direct_absorption_at_1_per_μm_eV": 2.35, "onset_above_band_gap_eV": 0.28, "onset_of_direct_absorption_at_10_per_μm_eV": 2.56, "direct_absorption_at_589_nm_per_μm": 0.024, "efficiency_of_an_ideal_solar_cell_0.5_μm_thick_by_direct_absorption_percent": 15.0}, "structure": {"cell": {"a": 7.172, "b": 12.447, "c": 8.805, "beta": 105.91}, "sites": [["Cs", "4g", 0, 0.1673, 0], ["Ce", "2c", 0, 0, 0.5], ["Ho", "4h", 0, 0.3332, 0.5], ["Se", "4i", 0.273, 0, 0.3166], ["Se", "8j", 0.2288, 0.1667, 0.6835]], "relaxed_in": "r²SCAN+rVV10", "starting_structure": "a calculated one from the Alexandria database"}, "ground_state": {"method": "r²SCAN+rVV10", "program": "our DFT code", "energy_above_hull_meV_per_atom": 20, "magnetic_order_without_the_4f_moments_of_Ho": "none"}, "notes_on_the_results": {"notes": ["Every transition is moved up by 0.96 eV, which makes the least direct gap 2.10 eV, as in HSE06. The band gap in HSE06 is 2.07 eV, and without phonons nothing is absorbed between the two.", "The transition across r²SCAN+rVV10's least direct gap, at Γ, is forbidden or nearly so: its Kane energy 2|p|²/m is under 0.01 eV. The first transition at that point whose mean Kane energy is 1 eV or more lies 2.60 eV higher.", "Some polarisation reaches 1 per μm at 2.30 eV, and at 2.47 eV all of them do, a spread of 0.17 eV. The first polarisation lies along a and the last perpendicular to the ab plane, 90° apart.", "Up to 9 eV, the mean ε₂, smoothed by 0.1 eV, has peaks of 3.3 at 2.7 eV, 2.5 at 3.7 eV, 6.6 at 4.7 eV and 7.8 at 7.7 eV.", "Light of 589 nm lies above the direct gap, so the index there is the real part of a complex one, which we haven't tested and which can change fast with the wavelength. The mean index rises by 0.4058 from 656 to 486 nm, for an Abbe number of 3.9, which doesn't count, since the crystal absorbs at or near those wavelengths.", "Sunlight (AM1.5G) offers 13.1 mA/cm² above the band gap of 2.07 eV, of which a film 500 nm thick on a mirror, with no reflection at its front, absorbs 9.3. With only the radiative loss of a perfect absorber with that gap, a film's efficiency would be 15.0%.", "The remaining notes are on the crystal's structure and ground state.", "Its Ce comes out tetravalent, with no moment, which is doubtful in a compound without N, O, F or Cl: in our tests Ce was trivalent in all 30 such compounds that had a gap and a measured structure, though most of their formulas ask for that. So the real crystal, if it exists, may have moments on Ce, and then a narrower gap or none, whatever the method's usual error."]}, "run_times": {"this_property": ["Our DFT code, HSE06 single point with band energies (11 atoms, 45 k-points, bands at 8 k-points): 6.4 min on 16 vCPUs (Intel Xeon).", "Our DFT code, r²SCAN+rVV10 single point with independent-particle optics (11 atoms, 48 k-points, 161 bands, k·p interpolation between the k-points): 3.1 min on 4 vCPUs (Intel Xeon).", "Our DFT code, r²SCAN+rVV10 single point with independent-particle optics (11 atoms, 48 k-points, 1 k-point for the optics, 41 empty bands): 1.7 min on 4 vCPUs (Intel Xeon).", "Together these used 2.0 vCPU-hours."]}}